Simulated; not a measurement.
{"film": "RuAl", "face": "RuAl(100)", "precursor": "Ru(CO)5", "co_reactants": ["AlH(CH3)2"], "about": "A calculated cycle of thermal atomic layer deposition (ALD), in growth on one face of the film itself, so it says nothing of nucleation on another material. Its values are calculated, and use a measurement only where they say so. The precursor and the process may never have been tried, and volatility wasn't calculated. * marks an adsorbed species, (g) a gas and (s) a solid. Formulas show which atoms are joined, and no multiple bonds.", "caveat": "In rev-vdW-DF2's tests of this slab with Cl, CO and an adatom, a finer k-mesh than the energies' moved an energy of adsorption by up to 0.02 eV (0.9%), a wider cell (where the site was the same) by 0.02 eV (0.9%), and more held layers by 0.02 eV (1.2%), where the percentages are of those energies' mean size.", "series": ["Thermal ALD on RuAl(100) with AlH(CH3)2, in which the metal's precursor changes", "Thermal ALD on RuAl(100) from Ru(CO)5, in which the co-reactant changes", "Thermal ALD from Ru(CO)5 and AlH(CH3)2, in which the film or its face changes"], "conditions": "Ru(CO)5 at 10 Pa for 2 s, then AlH(CH3)2 at 100 Pa for 10 s, each followed by 5 s in vacuum. Single AlH(CH3)2 units are in equilibrium with larger molecules, which are taken to land as such units with no barrier.", "method": {"slab": "The slab was cut from the crystal at rev-vdW-DF2's lattice (a = 2.993 Å), and is 8.8 Å thick, with its lowest 57% of atoms held and Al outermost. In rev-vdW-DF2 it had the lowest surface energy of 8 endings of 5 low-index faces that aren't polar, each in its smallest cell, at chemical potentials midway between those of the film's equilibria with its two neighbouring solids.", "dft": "Plane-wave PAW DFT in our DFT code. Each adsorbed fragment and each step was calculated alone on a slab about 11 to 14 Å wide. Learned potentials proposed poses and paths, and rev-vdW-DF2 gave the structures and the adsorbates' harmonic vibrations. r²SCAN+rVV10, optB88-vdW and RPBE are single points on those. optB88-vdW is close kin to rev-vdW-DF2, so their agreement shows little. RPBE has no dispersion, and can leave a molecule unbound on those structures, which acts as a false barrier to its landing, so its kinetics means little for bulky precursors.", "network": "The steps were listed by rule: the loss of each ligand, the scissions of small fragments, chosen transfers of H and of ligands, and the ways to volatile products. A step outside that list may be faster. A metal complex or silane that any of our cycles doses is taken only in the pose in which it lands, even where a step makes it on the face. Some have a form that is lower by 0.2 to about 2 eV, so such a step can be far too slow. No step here joins C* to C2*, which can matter. The co-reactant by itself runs on all this cycle's steps, which depend on the precursor's ligands, so its own deposit, and whether growth counts as self-limited, can differ greatly between cycles on one face.", "rates": "Harmonic transition-state theory, on the adsorbates' own modes less a saddle's lowest, with those under 50 cm⁻¹ raised to that, and ideal gases with their full entropy. There's no tunnelling, and equivalent paths count once. Diffusion and a molecule's landing in its adsorbed state are assumed to have no barrier. An atom joins or leaves a solid, with no barrier, as a bare adatom. On a flat face a lone one usually lies well above the solid, so the last ligand may leave more easily at a real step or island. A metal atom can also do so with one of the face's O, as at a kink, and in a further run with one halogen. Either can give etching, which may or may not be real. Where DFT's layers of a compound film's own elements, or of Al or Zn, gather into islands, atoms also pass straight between those and the solids, which can speed etching as well as growth, though a step's values are a lone adatom's. Other atoms first have to leave theirs.", "simulation": "Our own mean-field rate equations, with 15 sites a nm² and nothing fitted to measurements, ran from the clean face for up to 100 cycles. Residues can go on building up for thousands, so even a growth that isn't marked as still changing may later fall, or stop. By-products never return, one with a metal, Si or B but no C or H leaves no faster than its vapour pressure in that functional allows (where it isn't also a reactant, and the calculated solids and 100 Pa of O2 can make it up; RPBE's is often many powers of ten above the others', and can give false etching), and the face keeps its structure. In a cycle, residues stay on top and block the face, and a solid that their chemical potentials favour is only noted. The precursor was also run by itself, on the steps that all its cycles on this face share, and once more with its metal's carbides, nitrides, oxides and phosphides free to grow and one atomic layer of the film within reach. Any carbon of its own can also become graphite, with no barrier, in a third such run, and in no other. In those three its own O, and its N except on a nitride, are crowded as its other fragments are. No other solid has a surface of its own, so the model can miss the growth of an oxide that ends a real window. The cycles ended sooner only where they repeated exactly, or were very slow to integrate. Any others are marked as still changing if their deposit varied by over 5% plus 0.005 atoms a nm² in the last 30, unless they swing. A swing's mean can depend on the time steps. The metal and each calculated compound of the film's two elements can grow, with no barrier to nucleation or to mixing, though a bare metal atom reaches a compound only through its pure solid, and one atomic layer of the earlier film can react in each cycle, or in the whole of a reactant's run by itself. Many windows rest on that depth. Bare foreign adatoms that are under 1e-20 a site name no solid, unless the face also holds islands of them, or bare carbon chains.", "crowding": "A fragment's binding weakens as in DFT's layers of it, or of one with the same two or more atoms other than H, and steeply beyond the densest, which a small cell can make too sharp for a large ligand. Any other, and NH3, is raised by the layer's spreading pressure times its van der Waals footprint, and if it's volatile by at most its binding. Any attraction in DFT's layers is left out, unless single atoms gather into islands. A gas with a calculated vapour pressure counts as volatile above 1e-4 Pa, a sharp switch that can itself start or stop the growth. Only this cycle's own layers lend their curves, so another cycle on this face may crowd the same fragment differently. A molecule that may lie on top of the layer takes almost no room, so one that evaporates slowly can pile up past a layer. A metal complex's saddle is raised as its reactants are, and any other by the mean of its two sides. There are no hydrogen bonds between unlike species, so NH3 and H2O are hindered too much. In 5678 of our rev-vdW-DF2 calculations of a fragment or a saddle in a layer of another, made after this rule was chosen, the mean rise was 0.52 eV, and 0.80 eV by this rule, whose mean error was 0.50 eV (77% of the rises' mean size). 40% of those layers were of O, CO, Cl or F, and 75% on pure metals. A full layer can jam, since a step's products need their whole size in it, which can give a false lack of growth. Growth can be very sensitive to those sizes: making one residue 7% smaller cut one cycle's a hundredfold, and giving fragments that differ only in H their own sizes, in place of one, moved some onsets by over 200 K, in several functionals alike. The model also assumes that H crowds only H, that bare metal atoms crowd only each other, that a co-reactant's own O, N, halogen, Si, B, Al or Zn species crowd only each other (but for O beside a halide or oxide precursor), and that all the rest crowd each other. In DFT's layers those groups do crowd each other. The assumption stands in for a real layer's defects and for reactions on top of it, so the groups' amounts can add up to more than a real face holds. One further run has a single group."}, "checks_against_measurements": ["This model missed our pass mark against published processes (70% of each outcome right, and temperatures within 50 K, better than guessing their median and 75% in order). So did an earlier version, whose cases guided its changes. It ran at its own doses, on flat faces, and is fitted to no case, but wasn't built blind to any. Growth counted, self-limited or not, at any temperature that the paper tried, unless one foreign solid stayed favoured. The figures are rev-vdW-DF2's. Its new cases are too few for a pass. Of 6 processes that grew the metal, it grew it in 3, but all of those are just old cases with one more dose. In 6 that grew an oxide or a nitride, it grew no metal, but nothing else either. For 7 precursors, its temperatures of decomposition were a mean 219 K from the published ones (42% of the absolute temperature; +162 K with its sign), or 120 K (23%; +40 K) if their carbon can become graphite, against 85 K for guessing their median. Many of the published ones are only upper bounds, and one is disputed. On the old cases, which are no test of the changes, it grew the metal in 19 of the 24 that did (RPBE in 4, and rev-vdW-DF2 in 2 if every adsorbate crowds every other), and wrongly in 3 of the 11 that didn't. It was off by 78 K (16%; +58 K) in 18 lowest reported temperatures of growth, against 47 K for guessing, and by 267 K (50%; +255 K) in 8 of decomposition, or 126 K (24%; +37 K) with graphite, against 86 K. Temperatures outside 50 to 650 °C count as those ends, and without graphite 9 of the 15 precursors didn't decompose below 650 °C. Most of the processes that grew the metal burn the ligands of Ru, Rh or Ir, and none confirms the model's growth from a chloride, or of a silicide or an aluminide.", "Against the tabulated enthalpies of 26 whole reactions of 12 precursors (halides, carbonyls and RuO₄), for each molecule of precursor, the mean absolute error was 1.57 eV (47% of the mean size) in rev-vdW-DF2, 1.59 (47%) in r²SCAN+rVV10, 1.94 (57%) in optB88-vdW and 1.76 (52%) in RPBE. Every one was too far uphill in every method, so the methods' spread doesn't show this error. VASP repeated three of them in all but RPBE, and was a further 0.05 to 0.36 eV uphill (2% to 13% of the error). In rev-vdW-DF2, 93 differences between them of over 0.3 eV (5.1 on average) were 15% off, and 95% had the right sign. So rev-vdW-DF2 missed our pass mark (0.5 eV and 15%). For 3 that burn two precursors' ligands, the mean absolute error was 5.53 eV (8.9% of the mean size) in rev-vdW-DF2, 4.46 (7.1%) in r²SCAN+rVV10, 5.67 (9.1%) in optB88-vdW and 4.88 (7.8%) in RPBE. So rev-vdW-DF2 missed our pass mark (the same).", "Against 15 barriers of small molecules on Ru, Rh, Ir and NiAl, derived from measurements (three are those of functionals that match molecular beams, one of them RPBE), the mean absolute error was 0.41 eV (46% of the mean size) in rev-vdW-DF2, 0.50 (55%) in r²SCAN+rVV10, 0.35 (39%) in optB88-vdW and 0.16 (18%) in RPBE. On average rev-vdW-DF2 put the 7 from the gas 0.56 eV (77%) too low, the 5 splittings on the surface 0.29 eV (31%) too low and the 3 recombinations 0.28 eV (22%) too high. In rev-vdW-DF2, 29 differences between them of over 0.2 eV (0.87 on average) were 58% off, and 86% had the right sign. So rev-vdW-DF2 missed our pass mark (0.2 eV and 25%, with differences under 50% off and 85% right in sign). RPBE met it. Trends between faces are barely tested. No measured case had a halogen, a precursor or a large ligand, or was on Mo or a silicide.", "Against 9 binding energies of H, O and small molecules on Ru, Rh and Ir, derived from measurements, the mean absolute error was 0.33 eV (29% of the mean size) in rev-vdW-DF2, 0.49 (43%) in r²SCAN+rVV10, 0.33 (29%) in optB88-vdW and 0.29 (25%) in RPBE. In rev-vdW-DF2, all of them were too strong. RPBE's error is mostly that of NH₃ and two alkanes, which it binds too weakly or not at all. In rev-vdW-DF2, 7 differences between them of over 0.2 eV (0.61 on average) were 25% off, and 100% had the right sign. So rev-vdW-DF2 missed our pass mark (0.2 eV and 25%, with differences under 50% off and 85% right in sign). Trends between faces are barely tested. No measured case had a halogen, a precursor or a large ligand, or was on Mo or a compound."], "this_network": {"fragments": 47, "steps": {"with a saddle": 69, "with no saddle on their lowest proposed path": 1}, "layers": 13}, "how_steps_are_given": "Each functional's list is the reaction energy and the barrier (electronic, in eV), and log10 of the rate constant per second at 200, 300 and 400 °C. All are for the bare face, and count from reactants that lie apart, so crowding changes them. A rate is the constant times each reactant's coverage, and a landing's is for one site at its dose's pressure. The bonds and the prefactor are rev-vdW-DF2's, and the prefactor goes with the electronic barrier at 300 °C. The lists of fastest steps rank only scissions, chosen transfers and desorption, and not additions or most other reverse steps, which may be faster.", "cycle": {"simulation": "rev-vdW-DF2's at 400 °C", "outcome": "unlimited growth, off the film's composition, with solid C favoured; the co-reactant by itself, from the clean face, goes on depositing its own metal", "its last cycle's balance for each Ru atom, to two figures, without traces but with side reactions, which an endless supply of gas can make huge": "Ru(CO)5(g) + 1600 [AlH(CH3)2]2(g) + 0.29 [AlH(CH3)2]3(g) + 82000 AlH(CH3)2(g) → 0.1 Ru4Al13(s) + 0.57 RuAl6(s) + 10000 Al(s) + 48000 Al(CH3)3(g) + 28000 AlH2(CH3)(g) + 1.9 AlH3(g) + 5 CO(g) + 15000 H2(g) + 590 CH3(g) + 220 CH4(g)", "route": "One closed route along that cycle's net flows, for one unit of RuAl6. Others run beside it, so its net reaction needn't be the balance.", "net": {"reaction": "Ru(CO)5(g) + 3 [AlH(CH3)2]2(g) → RuAl6(s) + 5 CO(g) + 6 CH3(g) + 6 CH4(g)", "electronic energy, and free energy at 200, 300 and 400 °C with each gas at 1 bar, in eV": {"rev-vdW-DF2": [9.85, 1.56, -0.06, -1.65], "r²SCAN+rVV10": [8.82, 0.53, -1.1, -2.69], "optB88-vdW": [10.51, 2.22, 0.59, -1.0], "RPBE": [8.37, 0.08, -1.54, -3.13]}, "agreement": "The functionals disagree on the sign at 300 °C, where they differ by up to 2.13 eV, or 259% of its mean size.", "by_other_methods": {"about": "Enthalpy at 298 K, partly from measurement. The gases and the solid's free atoms are in each method, in Gaussians, with rev-vdW-DF2's vibrations. The atoms condense by their elements' measured enthalpies of sublimation (CRC Handbook, 2000), and a compound forms from its elements in rev-vdW-DF2. It has no spin–orbit coupling, whose lowering of a heavy atom would put deposition further downhill. No rate or simulation uses it. Against the tabulated enthalpies of 12 reductions of gaseous halides and oxides by H₂, the mean absolute error was 0.46 eV (20% of the mean size) in ωB97M-V, 0.55 (23%) in ωB97M(2) and 0.35 (15%) in CCSD(T). So ωB97M-V missed our pass mark (0.5 eV and 15%). On the 26 reactions by which the slabs' methods were checked, the mean absolute error was 0.72 eV (21% of the mean size) in ωB97M-V, 0.85 (25%) in ωB97M(2) and 0.32 (9.4%) in CCSD(T). On the 3 that burn ligands, the mean absolute error was 1.68 eV (2.7% of the mean size) in ωB97M-V, 1.68 (2.7%) in ωB97M(2) and 0.32 (2.1%) in CCSD(T) (on the 1 that gave a value). No scored case had Rh or Ir.", "enthalpy_at_25_°C_eV": {"CCSD(T)": 8.14, "ωB97M-V": 8.46, "ωB97M(2)": 9.16}}}, "doses": [{"dose": "Ru(CO)5", "sum": "Ru(CO)5(g) → Ru(CO)2* + 3 CO(g)", "steps": [{"step": "Ru(CO)5(g) → Ru(CO)5*", "rev-vdW-DF2": [-2.18, 0.0, 3.7, 3.7, 3.6], "r²SCAN+rVV10": [-2.3, 0.0, 3.7, 3.7, 3.6], "optB88-vdW": [-2.15, 0.0, 3.7, 3.7, 3.6], "RPBE": [-0.41, 0.0, 1.1, 0.4, 0.0]}, {"step": "Ru(CO)5* → Ru(CO)4* + CO*", "rev-vdW-DF2": [-0.32, 0.28, 11.8, 12.4, 12.8], "r²SCAN+rVV10": [-0.12, 0.5, 9.4, 10.4, 11.1], "optB88-vdW": [-0.45, 0.13, 13.0, 13.1, 13.1], "RPBE": [-1.0, 0.0, 13.0, 13.1, 13.1], "bonds_at_the_saddle": "Ru–C 2.49 Å", "log10_prefactor": 14.8}, {"step": "Ru(CO)4* → Ru(CO)3* + CO*", "rev-vdW-DF2": [-0.68, 0.03, 12.2, 12.2, 12.3], "r²SCAN+rVV10": [-0.74, 0.0, 12.5, 12.5, 12.5], "optB88-vdW": [-0.66, 0.03, 12.2, 12.2, 12.3], "RPBE": [-0.82, 0.03, 12.2, 12.2, 12.3], "bonds_at_the_saddle": "Ru–C 2.36 Å", "log10_prefactor": 12.5}, {"step": "Ru(CO)3* → Ru(CO)2* + CO*", "rev-vdW-DF2": [0.96, 1.55, -3.7, -0.9, 1.1], "r²SCAN+rVV10": [1.18, 1.76, -6.0, -2.8, -0.6], "optB88-vdW": [0.87, 1.52, -3.4, -0.7, 1.2], "RPBE": [0.83, 1.77, -6.1, -2.9, -0.6], "bonds_at_the_saddle": "Ru–C 3.48 Å", "log10_prefactor": 12.7}, {"step": "CO* → CO(g)", "times": "3", "rev-vdW-DF2": [0.86, 0.86, 6.8, 8.2, 9.2], "r²SCAN+rVV10": [0.86, 0.86, 6.7, 8.2, 9.1], "optB88-vdW": [0.88, 0.88, 6.6, 8.0, 9.0], "RPBE": [0.59, 0.59, 9.6, 10.5, 11.1], "log10_prefactor": 15.7}]}, {"dose": "AlH(CH3)2", "sum": "3 [AlH(CH3)2]2(g) + Ru(CO)2* → RuAl6(s) + 2 CO(g) + 6 CH3(g) + 6 CH4(g)", "steps": [{"step": "[AlH(CH3)2]2(g) → 2 AlH(CH3)2*", "times": "3", "rev-vdW-DF2": [-2.43, 0.0, 4.8, 4.4, 2.9], "r²SCAN+rVV10": [-2.72, 0.0, 4.9, 4.8, 4.2], "optB88-vdW": [-2.37, 0.0, 4.8, 4.5, 3.1], "RPBE": [-1.2, 0.0, 4.7, 3.1, 1.5]}, {"step": "AlH(CH3)2* → Al(CH3)2* + H*", "times": "6", "rev-vdW-DF2": [0.85, 1.08, 2.9, 4.8, 6.2], "r²SCAN+rVV10": [1.06, 1.28, 0.8, 3.1, 4.7], "optB88-vdW": [0.81, 1.05, 3.2, 5.1, 6.4], "RPBE": [0.76, 1.0, 3.8, 5.6, 6.8], "bonds_at_the_saddle": "Al–H 3.69 Å", "log10_prefactor": 14.3}, {"step": "Ru(CO)2* → Ru(CO)* + CO*", "rev-vdW-DF2": [1.45, 2.0, -8.7, -5.1, -2.5], "r²SCAN+rVV10": [1.65, 2.22, -11.1, -7.0, -4.2], "optB88-vdW": [1.36, 1.98, -8.6, -5.0, -2.4], "RPBE": [1.35, 2.21, -11.0, -7.0, -4.1], "bonds_at_the_saddle": "Ru–C 3.40 Å", "log10_prefactor": 12.5}, {"step": "Al(CH3)2* → Al(CH3)* + CH3*", "times": "6", "rev-vdW-DF2": [0.34, 0.6, 6.4, 7.4, 8.2], "r²SCAN+rVV10": [0.66, 0.93, 2.8, 4.5, 5.7], "optB88-vdW": [0.33, 0.55, 6.9, 7.9, 8.6], "RPBE": [0.27, 0.68, 5.5, 6.7, 7.6], "bonds_at_the_saddle": "Al–C 3.56 Å", "log10_prefactor": 12.7}, {"step": "Ru(CO)* → Ru* + CO*", "rev-vdW-DF2": [1.42, 1.91, -8.1, -4.6, -2.2], "r²SCAN+rVV10": [1.49, 1.99, -9.0, -5.4, -2.8], "optB88-vdW": [1.35, 1.91, -8.1, -4.6, -2.2], "RPBE": [1.37, 2.17, -10.9, -7.0, -4.2], "bonds_at_the_saddle": "Ru–C 3.42 Å", "log10_prefactor": 12.2}, {"step": "Al(CH3)* → Al* + CH3*", "times": "6", "rev-vdW-DF2": [-0.21, 0.18, 10.7, 11.0, 11.3], "r²SCAN+rVV10": [-0.04, 0.4, 8.4, 9.1, 9.6], "optB88-vdW": [-0.28, 0.11, 11.5, 11.7, 11.8], "RPBE": [-0.32, 0.21, 10.4, 10.8, 11.1], "bonds_at_the_saddle": "Al–C 2.97 Å", "log10_prefactor": 12.7}, {"step": "CO* → CO(g)", "times": "2", "values": "as above"}, {"step": "CH3* + H* → CH4*", "times": "6", "rev-vdW-DF2": [-0.03, 1.46, -2.7, -0.1, 1.9], "r²SCAN+rVV10": [-0.25, 1.28, -0.8, 1.5, 3.2], "optB88-vdW": [0.07, 1.63, -4.5, -1.5, 0.6], "RPBE": [-0.14, 1.6, -4.2, -1.3, 0.8], "bonds_at_the_saddle": "C–H 1.52 Å", "log10_prefactor": 12.8}, {"step": "CH3* → CH3(g)", "times": "6", "rev-vdW-DF2": [2.35, 2.35, -8.4, -4.3, -1.4], "r²SCAN+rVV10": [2.12, 2.12, -5.9, -2.2, 0.3], "optB88-vdW": [2.38, 2.38, -8.7, -4.5, -1.6], "RPBE": [2.03, 2.03, -5.0, -1.5, 1.0], "log10_prefactor": 16.4}, {"step": "CH4* → CH4(g)", "times": "6", "rev-vdW-DF2": [0.12, 0.12, 11.4, 11.5, 11.4], "r²SCAN+rVV10": [0.13, 0.13, 11.3, 11.4, 11.4], "optB88-vdW": [0.15, 0.15, 11.1, 11.2, 11.2], "RPBE": [-0.04, 0.0, 13.0, 12.8, 12.6], "log10_prefactor": 12.5}, {"step": "Ru* → Ru(s)", "reaction_energy_eV": {"rev-vdW-DF2": -1.54, "r²SCAN+rVV10": -1.83, "optB88-vdW": -1.37, "RPBE": -1.11}}, {"step": "4/13 Ru(s) + Al* → 1/13 Ru4Al13(s)", "times": "13/4", "reaction_energy_eV": {"rev-vdW-DF2": -1.43, "r²SCAN+rVV10": -1.78, "optB88-vdW": -1.38, "RPBE": -1.39}}, {"step": "1/11 Ru4Al13(s) + Al* → 4/11 RuAl6(s)", "times": "11/4", "reaction_energy_eV": {"rev-vdW-DF2": -0.8, "r²SCAN+rVV10": -1.06, "optB88-vdW": -0.71, "RPBE": -0.76}}]}]}, "competing_reactions": {"fastest_steps_of_each_reactant_and_ligand": {"Ru(CO)5*": [{"step": "Ru(CO)5* → Ru(CO)4* + CO*", "values": "as above"}, {"step": "Ru(CO)5* → Ru(CO)5(g)", "rev-vdW-DF2": [2.18, 2.18, -3.3, 0.8, 3.6], "r²SCAN+rVV10": [2.3, 2.3, -4.6, -0.4, 2.6], "optB88-vdW": [2.15, 2.15, -3.0, 1.0, 3.7], "RPBE": [0.41, 0.41, 13.0, 13.1, 13.1], "log10_prefactor": 19.9}], "AlH(CH3)2*": [{"step": "AlH(CH3)2* → AlH(CH3)* + CH3*", "rev-vdW-DF2": [0.5, 0.67, 5.5, 6.7, 7.5], "r²SCAN+rVV10": [0.72, 0.81, 4.0, 5.4, 6.5], "optB88-vdW": [0.45, 0.65, 5.6, 6.8, 7.6], "RPBE": [0.34, 0.69, 5.3, 6.5, 7.4], "bonds_at_the_saddle": "Al–C 2.68 Å", "log10_prefactor": 12.5}, {"step": "AlH(CH3)2* → Al(CH3)2* + H*", "values": "as above"}, {"step": "AlH(CH3)2* → AlH(CH3)2(g)", "rev-vdW-DF2": [1.99, 1.99, -1.8, 1.7, 4.1], "r²SCAN+rVV10": [2.23, 2.23, -4.4, -0.4, 2.3], "optB88-vdW": [1.97, 1.97, -1.6, 1.9, 4.3], "RPBE": [1.28, 1.28, 5.8, 8.0, 9.5], "log10_prefactor": 19.2}], "CO*": [{"step": "CO* → CO(g)", "values": "as above"}, {"step": "CO* → C* + O*", "rev-vdW-DF2": [-0.47, 0.68, 4.5, 5.7, 6.5], "r²SCAN+rVV10": [-0.29, 0.87, 2.5, 4.0, 5.1], "optB88-vdW": [-0.59, 0.61, 5.3, 6.3, 7.0], "RPBE": [-0.27, 1.0, 1.1, 2.9, 4.1], "bonds_at_the_saddle": "C–O 2.13 Å", "log10_prefactor": 11.7}], "CH3*": [{"step": "CH3* → CH2* + H*", "rev-vdW-DF2": [0.78, 1.94, -7.1, -3.8, -1.4], "r²SCAN+rVV10": [1.02, 2.0, -7.7, -4.3, -1.8], "optB88-vdW": [0.7, 2.04, -8.2, -4.7, -2.2], "RPBE": [0.83, 2.09, -8.7, -5.1, -2.5], "bonds_at_the_saddle": "C–H 1.45 Å", "log10_prefactor": 13.3}, {"step": "CH3* → CH3(g)", "values": "as above"}]}, "the_precursor_alone": {"about": "One dose and purge of the precursor on the clean face at 400 °C, in rev-vdW-DF2's simulation.", "gases_given_off_less_taken_up_per_nm2": {"CO(g)": 11, "Ru(CO)5(g)": -3.7}, "left_on_each_nm2": {"Ru(CO)2*": 3.6, "Ru(CO)*": 0.071}, "one_of_its_routes": "Ru(CO)5(g) → Ru(CO)2* + 3 CO(g)", "steps": [{"step": "Ru(CO)5(g) → Ru(CO)5*", "values": "as above"}, {"step": "Ru(CO)5* → Ru(CO)4* + CO*", "values": "as above"}, {"step": "Ru(CO)4* → Ru(CO)3* + CO*", "values": "as above"}, {"step": "Ru(CO)3* → Ru(CO)2* + CO*", "values": "as above"}, {"step": "CO* → CO(g)", "times": "3", "values": "as above"}]}, "by_thermodynamics": {"about": "Each reactant's most favourable overall reaction by itself or with the film, whatever its rate, among the calculated solids and this network's gases, by rev-vdW-DF2's free energy at 300 °C.", "Ru(CO)5": {"reaction": "10/3 RuAl(s) + Ru(CO)5(g) → 5/3 Al2O3(s) + 13/3 Ru(s) + 5 C(s)", "electronic energy, and free energy at 200, 300 and 400 °C with each gas at 1 bar, in eV": {"rev-vdW-DF2": [-15.84, -13.68, -13.25, -12.81], "r²SCAN+rVV10": [-16.92, -14.76, -14.33, -13.89], "optB88-vdW": [-16.55, -14.39, -13.96, -13.52], "RPBE": [-11.03, -8.86, -8.43, -8.0]}, "agreement": "The functionals agree on the sign at 300 °C, where they differ by up to 5.90 eV, or 47% of its mean size."}, "AlH(CH3)2": {"reaction": "2 RuAl(s) + AlH(CH3)2(g) → Ru2Al3(s) + 1/4 C(s) + 7/4 CH4(g)", "electronic energy, and free energy at 200, 300 and 400 °C with each gas at 1 bar, in eV": {"rev-vdW-DF2": [-2.38, -2.33, -2.35, -2.35], "r²SCAN+rVV10": [-2.65, -2.59, -2.61, -2.62], "optB88-vdW": [-2.22, -2.17, -2.18, -2.19], "RPBE": [-2.33, -2.28, -2.3, -2.3]}, "agreement": "The functionals agree on the sign at 300 °C, where they differ by up to 0.43 eV, or 18% of its mean size."}}, "decomposition_in_the_gas": {"method": "Single points in Gaussian bases in our DFT code, on PBE0-D3(BJ) structures, for the single steps that a search with the learned potential OrbMol-v2 found likeliest. Saddles have transition-state theory's rates, and bonds that break without one a ceiling, from rejoining at every collision. The rates are for 10 Pa of the vapour in 100 Pa of N2, and are forward ones alone, so less is lost where the products rejoin. Surfaces, chains and routes of several steps aren't counted, and can be far faster. Against 5 measured rates of silanes' and aluminium alkyls' eliminations at high pressure, the rates were off by a mean factor of 18.1 in ωB97M-V, 19.8 in PBE0-D3(BJ) and 86.0 in r²SCAN-D4. As free-energy barriers, in ωB97M-V, 8 differences between them of over 0.2 eV (0.68 on average) were 29% off, and 100% had the right sign. So ωB97M-V missed our pass mark (tenfold, with differences under 50% off and 85% right in sign). No transition metal's rate was checked, nor the slowing at low pressure. These rates aren't in the simulation.", "Ru(CO)5": {"fastest_at_400_°C": "Ru(CO)5 → Ru(CO)4 + CO", "log10 of a ceiling on the calculated channels' forward rate per second at 200, 300 and 400 °C": {"ωB97M-V": [3.6, 5.0, 5.8], "PBE0-D3(BJ)": [2.6, 4.4, 5.4], "r²SCAN-D4": [2.2, 4.2, 5.2], "ωB97M(2)": [2.8, 4.5, 5.4], "CCSD(T)": [3.7, 5.1, 5.8]}}, "AlH(CH3)2": {"fastest_at_400_°C": "AlH(CH3)2 → AlH(CH3) + CH3", "log10 of a ceiling on the calculated channels' forward rate per second at 200, 300 and 400 °C": {"ωB97M-V": [-20.9, -14.0, -9.5], "PBE0-D3(BJ)": [-19.9, -12.5, -7.8], "r²SCAN-D4": [-18.8, -11.5, -6.9], "ωB97M(2)": [-21.1, -13.9, -9.3], "CCSD(T)": [-20.2, -13.2, -8.7]}, "notes_on_the_results": {"doubts": ["The splitting of Al2H2(CH3)4 or Al3H3(CH3)6 isn't counted as decomposition. In ωB97M-V, under 0.1% of the formula units in 10 Pa are single AlH(CH3)2 at 100 °C, and 99.9% at 400 °C. The total lacks their reactions with each other, and the oligomers' own channels."]}}}}, "simulated_growth": {"about": "Simulated every 25 °C. Growth is the metal's atoms a nm² in the last cycle, and counts from 0.15. It's unlimited, as in chemical vapour deposition, if it's over 30 or if a dose of the precursor by itself still deposits over a quarter as much after 200 to 1,900 s of it, on the shared steps, which lack any traps or routes that this cycle's add. That deposit may then still be changing, by tenfold or more. What one reactant deposits otherwise is named at about that share, and etching is a net loss of the metal. Such rates assume an endless supply of gas. Self-limited growth needn't be saturated, since the cycle may clear the residues that stop a reactant by itself. A window is where growth is self-limited, the metal's share of the deposit is within 9 at.% of the film's, the precursor doesn't go on depositing with its residues, and no foreign solid is named. One is named only if it's favoured at the end of every dose (in unlimited growth, of the precursor's), among the elements and the incomplete set of compounds, nearly all binary, that were calculated. The face also has to hold over one atom a nm² of each of its foreign elements, even if only in whole ligands, so a solid may be favoured within a window too. Of several, the one that gains most for each of its atoms is named, though another may be more stable. All four functionals put every checked deposition from a halide, a carbonyl or RuO4 too far uphill, by about half of its enthalpy's mean size, so a lack of growth, or etching, may be false even where they agree.", "doubt": "Any metal from the precursor by itself grows at this compound face's rates, though it would soon cover the face, so such growth may be false. The precursor's carbon has no sink in the model's main runs, so any that stays shuts the face, and limits the growth by assumption. A lack of deposition by the precursor alone, or a window's upper end, is therefore no sign that it's stable. In the other limit, if its carbon can also become graphite with no barrier, which may be too easy, the precursor alone first goes on depositing at 425 °C in rev-vdW-DF2. Only bare C atoms and chains become graphite, so any other fragments can jam the face, and delay that by over 100 K. No calculated solid limits how fast AlH3 can leave, so that volatility is assumed.", "rev-vdW-DF2": {"outcomes": {"50 to 175 °C": "no growth of RuAl, with solid C favoured", "200 °C": "no growth of RuAl, with solid Al2O3 favoured", "225 °C": "no growth of RuAl, with solid Al2O3 favoured; the co-reactant by itself, from the clean face, goes on depositing its own metal", "250 to 375 °C": "the cycles deposit an excess of the co-reactant's metal, with solid Al2O3 favoured; the co-reactant by itself, from the clean face, goes on depositing its own metal", "400 °C": "unlimited growth, off the film's composition, with solid C favoured; the co-reactant by itself, from the clean face, goes on depositing its own metal", "425 to 550 °C": "unlimited growth, off the film's composition, with solid Al2O3 favoured; the co-reactant by itself, from the clean face, goes on depositing its own metal", "575 to 650 °C": "unlimited growth, off the film's composition, with solid C favoured; the co-reactant by itself, from the clean face, goes on depositing its own metal"}, "°C": [100, 150, 200, 250, 300, 350, 400], "Ru in a cycle": [0, 0, 0, 0, 0, 0.0087, 0.17], "Al in a cycle": [0, 0, 0.071, 1.5, 14, 210, 1800], "Ru from the precursor alone, with no sink for its carbon": [0, 0, 0, 0, 0, 0, 0.056], "Ru from the precursor alone, if its residues can form solids, and its carbon graphite, with no barrier": [0, 0, 0, 0, 0, 0, 0.056], "atoms from AlH(CH3)2 alone, in one dose after a long exposure of the clean face": [0, 0, 0.12, 2.1, 27, 250, 2000], "still_changing_in_the_last_cycle": "200 to 250 °C", "C left in broken ligands by its first dose": [0.017, 0.026, 0.016, 0.0086, 0, 0, 0], "at_225_°C_where_the_cycles_give_no_growth": {"left_on_each_nm2": {"AlH2(CH3)*": 8.5, "Al*": 7.7, "Ru(CO)2*": 3.4, "H*": 0.84}}}, "r²SCAN+rVV10": {"outcomes": {"50 to 225 °C": "no growth of RuAl, with solid C favoured", "250 °C": "no growth of RuAl, with solid C favoured; the co-reactant by itself, from the clean face, goes on depositing its own metal", "275 °C": "no growth of RuAl, with solid Al2O3 favoured; the co-reactant by itself, from the clean face, goes on depositing its own metal", "300 to 400 °C": "the cycles deposit an excess of the co-reactant's metal, with solid Al2O3 favoured; the co-reactant by itself, from the clean face, goes on depositing its own metal", "425 to 450 °C": "the cycles deposit an excess of the co-reactant's metal, with solid C favoured; the co-reactant by itself, from the clean face, goes on depositing its own metal", "475 to 550 °C": "unlimited growth, off the film's composition, with solid C favoured; the co-reactant by itself, from the clean face, goes on depositing its own metal", "575 to 625 °C": "unlimited growth, off the film's composition, with solid Al2O3 favoured; the co-reactant by itself, from the clean face, goes on depositing its own metal", "650 °C": "unlimited growth, off the film's composition, with solid C favoured; the co-reactant by itself, from the clean face, goes on depositing its own metal"}, "°C": [100, 150, 200, 250, 300, 350, 400], "Ru in a cycle": [0, 0, 0, 0, 0, 0, 0.0051], "Al in a cycle": [0, 0, 0, 0.053, 1.6, 21, 140], "Ru from the precursor alone, with no sink for its carbon": [0, 0, 0, 0, 0, 0, 0], "Ru from the precursor alone, if its residues can form solids, and its carbon graphite, with no barrier": [0, 0, 0, 0, 0, 0, 0], "atoms from AlH(CH3)2 alone, in one dose after a long exposure of the clean face": [0, 0, 0, 0.22, 2.2, 20, 140], "still_changing_in_the_last_cycle": "275 °C", "C left in broken ligands by its first dose": [0, 0, 0, 0, 0, 0, 0], "at_275_°C_where_the_cycles_give_no_growth": {"left_on_each_nm2": {"AlH2(CH3)*": 9.2, "Al*": 5.6, "Ru(CO)3*": 1.6, "Ru(CO)2*": 1.6}}}, "optB88-vdW": {"outcomes": {"50 to 175 °C": "no growth of RuAl, with solid C favoured", "200 to 250 °C": "no growth of RuAl, with solid Al2O3 favoured", "275 to 375 °C": "the cycles deposit an excess of the co-reactant's metal, with solid Al2O3 favoured; the co-reactant by itself, from the clean face, goes on depositing its own metal", "400 to 550 °C": "unlimited growth, off the film's composition, with solid Al2O3 favoured; the co-reactant by itself, from the clean face, goes on depositing its own metal", "575 to 650 °C": "unlimited growth, off the film's composition, with solid C favoured; the co-reactant by itself, from the clean face, goes on depositing its own metal"}, "°C": [100, 150, 200, 250, 300, 350, 400], "Ru in a cycle": [0, 0, 0, 0, 0, 0.011, 0.21], "Al in a cycle": [0, 0, 0.042, 0.18, 3.9, 26, 200], "Ru from the precursor alone, with no sink for its carbon": [0, 0, 0, 0, 0, 0, 0.068], "Ru from the precursor alone, if its residues can form solids, and its carbon graphite, with no barrier": [0, 0, 0, 0, 0, 0, 0.068], "atoms from AlH(CH3)2 alone, in one dose after a long exposure of the clean face": [0, 0, 0.017, 0.13, 3.6, 28, 200], "still_changing_in_the_last_cycle": "225 °C", "C left in broken ligands by its first dose": [0.14, 0.23, 0.12, 0.054, 0.026, 0.012, 0.0094], "at_250_°C_where_the_cycles_give_no_growth": {"left_on_each_nm2": {"Al*": 8.8, "AlH2(CH3)*": 8.1, "Ru(CO)2*": 3.7, "H*": 0.7}, "most_limiting_step": "Ru(CO)2* → Ru(CO)* + CO*, in the dose and purge of AlH(CH3)2. Its barrier on the bare face is 1.98 eV. Made ten times faster both ways, it raises the growth a few cycles later from 2.8e-08 to 4.6e-08, the most of 1 tried that pile up no residue. Over the last 20 of 200 more cycles the mean growth is 5.4e-07 with that haste, and 7.7e-08 without."}}, "RPBE": {"outcomes": {"50 to 150 °C": "no growth of RuAl, with solid C favoured", "175 to 200 °C": "no growth of RuAl, with solid Al2O3 favoured", "225 °C": "no growth of RuAl, with solid Al2O3 favoured; the co-reactant by itself, from the clean face, goes on depositing its own metal", "250 to 300 °C": "the cycles deposit an excess of the co-reactant's metal, with solid Al2O3 favoured; the co-reactant by itself, from the clean face, goes on depositing its own metal", "325 to 475 °C": "the cycles deposit an excess of the co-reactant's metal, with solid C favoured; the co-reactant by itself, from the clean face, goes on depositing its own metal", "500 to 650 °C": "unlimited growth, off the film's composition, with solid C favoured; the co-reactant by itself, from the clean face, goes on depositing its own metal"}, "°C": [100, 150, 200, 250, 300, 350, 400], "Ru in a cycle": [0, 0, 0, 0, 0, 0, 0], "Al in a cycle": [0, 0.011, 0.094, 1.1, 6.8, 64, 410], "Ru from the precursor alone, with no sink for its carbon": [0, 0, 0, 0, 0, 0, 0], "Ru from the precursor alone, if its residues can form solids, and its carbon graphite, with no barrier": [0, 0, 0, 0, 0, 0, 0], "atoms from AlH(CH3)2 alone, in one dose after a long exposure of the clean face": [0, 0, 0.096, 1.3, 6.5, 62, 430], "still_changing_in_the_last_cycle": "175 to 200 °C", "C left in broken ligands by its first dose": [0, 0, 0, 0, 0, 0, 0], "at_225_°C_where_the_cycles_give_no_growth": {"left_on_each_nm2": {"Al*": 5.4, "Ru(CO)3*": 2.9, "H*": 1.0, "AlH2(CH3)*": 0.99}}}, "rev-vdW-DF2, if every adsorbate crowds every other": {"50 to 200 °C": "no growth of RuAl, with solid C favoured", "225 °C": "no growth of RuAl, with solid Al2O3 favoured", "250 to 350 °C": "no growth of RuAl, with solid Al2O3 favoured; the co-reactant by itself, from the clean face, goes on depositing its own metal", "375 °C": "the cycles deposit an excess of the co-reactant's metal, with solid C favoured; the co-reactant by itself, from the clean face, goes on depositing its own metal", "400 to 450 °C": "unlimited growth, off the film's composition, with solid C favoured; the co-reactant by itself, from the clean face, goes on depositing its own metal", "475 to 550 °C": "unlimited growth, off the film's composition, with solid Al2O3 favoured; the co-reactant by itself, from the clean face, goes on depositing its own metal", "575 to 650 °C": "unlimited growth, off the film's composition, with solid C favoured; the co-reactant by itself, from the clean face, goes on depositing its own metal"}}, "one_simulated_cycle": {"about": "Cycle 69 of rev-vdW-DF2's simulation at 400 °C, on each nm². Only the largest amounts are given.", "doses": [{"dose": "Ru(CO)5", "gases_given_off_less_taken_up": {"CO(g)": 0.63, "Ru(CO)5(g)": -0.17}, "left_after_its_purge": {"Al*": 8.5, "Ru(CO)2*": 2.8, "Ru(CO)*": 1.3}, "change_in_solids": {"Al(s)": -0.22, "RuAl6(s)": 0.037}}, {"dose": "AlH(CH3)2", "gases_given_off_less_taken_up": {"AlH(CH3)2(g)": -14000, "Al(CH3)3(g)": 8200, "AlH2(CH3)(g)": 4800, "H2(g)": 2600, "[AlH(CH3)2]2(g)": -270, "CH3(g)": 100, "CH4(g)": 38}, "left_after_its_purge": {"Al*": 8.6, "Ru(CO)2*": 2.6, "Ru(CO)*": 1.3}, "change_in_solids": {"Al(s)": 1800, "RuAl6(s)": 0.062}}]}, "simulated_window_up_to_400_°C": {"rev-vdW-DF2": "none", "r²SCAN+rVV10": "none", "optB88-vdW": "none", "RPBE": "none", "agreement": "No functional has one.", "rev-vdW-DF2, if every adsorbate crowds every other": "none"}}